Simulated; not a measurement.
{"formula": "NdPSe4", "space_group": "P-1", "property": "relaxed structure and formation energy", "method": {"name": "r²SCAN+rVV10", "program": "our DFT code", "known_error": "On layered crystals in our tests, it missed measured formation enthalpies by 0.08 eV per atom and volumes by 1.9% on average. Its competing phases and elements may have used any of our builds. Put on one zero, their energies agreed within 0.13 meV per atom in nine of ten, but about one magnetic run in fifty ended in another state."}, "notes": ["A learned potential took the relaxation's first steps, and DFT finished it. No distortion of lower symmetry was looked for, except any that an order of spins or orbitals brings, so the crystal may be unstable against one.", "The hull is built from a list of measured and predicted phases of these elements, in the same method. Most of those were relaxed by a learned potential and then loosely by DFT, which in a few left the potential's cell as it was.", "A label such as Se1 counts that element's sites, in the structure's order.", "The formation energy is relative to double hcp Nd, black P (measured enthalpies usually start from red P or else from white P, which lies higher) and trigonal Se.", "Nd is calculated as trivalent, with its 4f electrons held in the core, so their moment and levels are left out. Its PAW file is pslibrary's, regenerated with an added f projector that was set by agreement with VASP.", "Holding 4f in the core leaves false steps in formation energy from one lanthanide to the next. The energy above the hull mostly cancels these steps. A frozen 4f shell overstates the lanthanides' contraction. In our r²SCAN tests against measured cells, insulators' volumes were typically 2% too large with Pr or Nd and 1 to 2% too small with Dy to Tm, against 0.5% too large with Y, La or Lu.", "The gap in r²SCAN+rVV10 is typically 20 to 30% too narrow, by our tests."], "structure": {"cell": {"a": 6.77, "b": 6.847, "c": 7.293, "alpha": 87.55, "beta": 86.97, "gamma": 86.23}, "sites": [["Nd", "2i", 0.2092, 0.2245, 0.0638], ["P", "2i", 0.2997, 0.7563, 0.7884], ["Se", "2i", 0.0954, 0.0162, 0.7325], ["Se", "2i", 0.1091, 0.5113, 0.7465], ["Se", "2i", 0.3658, 0.7604, 0.0856], ["Se", "2i", 0.4371, 0.2553, 0.392]], "relaxed_in": "r²SCAN+rVV10", "before_relaxation": {"source": "a calculated one from the Open Quantum Materials Database", "space_group": "P-1", "cell": {"a": 6.808, "b": 6.936, "c": 8.249, "alpha": 88.85, "beta": 86.7, "gamma": 85.06}, "sites": [["Nd", "2i", 0.2056, 0.2214, 0.0541], ["P", "2i", 0.3029, 0.7538, 0.8078], ["Se", "2i", 0.0908, 0.0097, 0.7563], ["Se", "2i", 0.1177, 0.5064, 0.7735], ["Se", "2i", 0.3653, 0.7695, 0.0721], ["Se", "2i", 0.4277, 0.2601, 0.3484]]}}, "values": {"formation_energy_eV_per_atom": -1.003, "energy_above_hull_meV_per_atom": 26, "band_gap_eV": 1.49, "gap_is_direct": false, "least_direct_gap_eV": 1.52, "density_g_per_cm3": 4.85, "volume_Å3_per_atom": 28.05, "magnetic_order_without_4f_moments": "none", "dimensions_of_bonding": 2, "is_polar": false, "nearest_neighbours_Å": {"P–Se": 2.16, "Nd–Se": 2.94}, "neighbours": {"Nd": "8 Se (7 at 2.94 to 3.28 and 1 at 3.90 Å) [1 more Se at 4.09 Å]", "P": "4 Se (1 at 2.16, 2 at 2.22 and 1 at 2.24 Å)", "Se1": "1 P at 2.22 Å and 2 Nd at 3.01 and 3.02 Å", "Se2": "1 P at 2.22 Å and 2 Nd at 3.04 and 3.05 Å", "Se3": "1 P at 2.24 Å and 3 Nd (1 at 3.03, 1 at 3.28 and 1 at 3.90 Å)", "Se4": "1 P at 2.16 Å and 1 Nd at 2.94 Å"}, "shortest_distances_of_other_pairs_Å": {"Nd–P": 3.55}, "lowest_mixture_of_other_formulas": [{"formula": "NdSe2", "space_group": "P2_1/c", "share_of_atoms": 0.5, "formation_energy_eV_per_atom": -1.918, "structure_is_from": "the Materials Project"}, {"formula": "P2Se3", "space_group": "P2_1/c", "share_of_atoms": 0.312, "formation_energy_eV_per_atom": -0.069, "structure_is_by_analogy": true}, {"formula": "P2Se7", "space_group": "P-1", "share_of_atoms": 0.188, "formation_energy_eV_per_atom": -0.041, "structure_is_by_analogy": true}], "energy_above_that_mixture_meV_per_atom": -14}, "notes_on_the_results": {"notes": ["Through its 8 Se, Nd shares edges with 4 Nd and 4 P, and corners with 2 Nd. Through its 4 Se, P shares edges with 4 Nd.", "The strongest bonds, judged by their lengths, form layers, and the shortest contact between those is Se–Se at 3.71 Å.", "The crystal lies 26 meV per atom above another structure of this formula, one built by analogy with a form of NdPS₄, in space group I4_1/acd. That structure has a formation energy of −1.029 eV per atom and 27.3 Å³ per atom, and is listed with 48 atoms in its primitive cell. On its own mesh of k-points, that structure's gap is 1.8 eV in r²SCAN+rVV10.", "No moments survive from a start with parallel spins.", "The band gap is indirect, from the zone-boundary point k = (0, 0, 0.5) to a point near k = (0.07, 0.01, 0.29). At their nearest, the two edges' k-points lie 0.20 Å⁻¹ apart. The least direct gap lies at a point near k = (0.11, 0, 0.42). Here k is in the reciprocal axes of the conventional cell."]}, "run_times": {"relaxation_and_ground_state": ["The learned potential PET-OMat, first guess at the structure, which DFT may not use (12 atoms): 10 s on 4 vCPUs (AMD EPYC).", "Our DFT code, r²SCAN+rVV10 single point (12 atoms, 24 k-points, spin-polarised): 13 s on 4 vCPUs (Intel Xeon 6975P-C).", "Our DFT code, r²SCAN+rVV10 relaxation, 2 runs (12 atoms): 36 s (24 k-points, 10 steps) and 72 s (36 k-points, 6 steps) on 4 vCPUs (Intel Xeon).", "Our DFT code, r²SCAN+rVV10 relaxation (12 atoms, 128 k-points, 2 steps): 14 s on 16 vCPUs (AMD EPYC).", "Our DFT code, r²SCAN+rVV10 single point with band energies, 3 runs (12 atoms, 36 k-points): from 8 s (bands at 15 k-points) to 16 s (bands at 104 k-points) on 16 vCPUs (Intel Xeon), summing to 38 s.", "Together these used 23 vCPU-minutes."]}}